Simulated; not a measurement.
{"material": "amorphous Al₅₅Y₄₀Zr₅ oxide", "nominal_atomic_percent": {"Al": 21.78, "O": 60.4, "Y": 15.84, "Zr": 1.98}, "how_its_cells_were_made": "The learned potential PET-MAD-S 1.6 cooled 6 melts of about 101 atoms (starting temperature 3400 to 3900 K) at 74 to 85 K/ps, with its pressure corrected to DFT's, to 45% of their starting temperature, and then to 300 K in a few ps. VASP, in r²SCAN+rVV10 without spin, then relaxed each glass's atoms and volume at 0 K. Springs kept the hot anions from pairing. So fast a quench leaves more disorder than a real glass has, and the composition may really crystallise or unmix.", "cell": "Number 6 of 6. One cell's values scatter about the glass's.", "atoms_in_the_cell": {"Al": 22, "O": 61, "Y": 16, "Zr": 2}, "structure": {"method": "A learned potential's quench, last relaxed in r²SCAN+rVV10 by our DFT code.", "cubic_cell_side_angstrom": 10.859, "positions_angstrom": {"Al": [[10.32, 6.71, 6.85], [1.1, 4.66, 5.37], [6.55, 1.41, 2.37], [2.7, 0.52, 1.48], [8.6, 1.16, 4.41], [5.27, 5.02, 10.38], [10.12, 4.04, 8.48], [2.74, 5.5, 1.11], [4.72, 6.67, 3.05], [5.83, 2.52, 7.95], [6.44, 10.52, 6.06], [1.93, 4.07, 8.3], [8.49, 10.34, 9.4], [8.38, 1.75, 7.56], [8.8, 9.43, 6.24], [3.88, 10.54, 9.57], [7.63, 5.08, 7.33], [7.94, 5.61, 10.21], [10.82, 2.37, 6.32], [9.0, 7.3, 1.75], [3.88, 8.63, 5.72], [4.42, 0.22, 3.72]], "O": [[0.73, 3.94, 6.97], [6.65, 2.75, 1.12], [6.66, 5.71, 6.02], [2.29, 9.33, 5.73], [10.1, 2.3, 8.12], [7.48, 3.35, 7.59], [9.01, 7.62, 5.96], [10.43, 9.61, 5.44], [7.46, 2.28, 3.63], [4.86, 10.15, 5.39], [10.78, 7.07, 2.0], [8.05, 1.26, 9.35], [10.29, 1.73, 0.65], [8.63, 8.99, 1.92], [9.2, 10.24, 7.76], [3.45, 1.37, 4.71], [4.24, 10.86, 0.44], [7.16, 9.33, 9.93], [2.75, 4.6, 4.91], [2.34, 2.46, 8.55], [4.7, 1.76, 2.42], [8.96, 4.18, 9.87], [7.25, 6.11, 8.71], [4.58, 7.36, 4.68], [1.51, 4.46, 1.87], [8.44, 6.53, 3.28], [9.42, 5.3, 7.41], [9.97, 0.9, 3.33], [2.5, 1.9, 0.32], [4.02, 4.41, 0.64], [0.39, 6.24, 5.4], [0.54, 7.63, 7.88], [6.94, 8.94, 6.69], [5.6, 3.56, 9.43], [6.02, 10.67, 3.01], [1.8, 1.58, 2.72], [9.21, 3.98, 1.62], [5.2, 4.99, 3.4], [0.24, 3.27, 4.68], [9.18, 1.81, 5.93], [3.23, 6.8, 2.2], [9.95, 10.23, 10.36], [6.71, 1.06, 7.04], [0.39, 9.43, 2.86], [4.66, 3.14, 6.79], [4.23, 7.67, 7.13], [0.67, 4.45, 9.48], [1.85, 6.61, 0.02], [7.9, 10.47, 5.01], [3.13, 10.16, 2.84], [4.74, 1.06, 8.79], [9.02, 6.7, 0.13], [7.9, 0.6, 1.28], [4.68, 6.41, 9.62], [6.7, 5.34, 0.53], [6.06, 7.67, 2.51], [4.21, 8.87, 9.54], [2.29, 10.6, 8.69], [1.09, 1.02, 6.33], [2.89, 5.37, 7.77], [1.36, 10.41, 0.7]], "Y": [[7.21, 4.47, 2.59], [6.45, 9.43, 1.25], [0.03, 2.84, 2.56], [4.39, 5.3, 6.17], [2.8, 7.25, 8.86], [6.95, 7.44, 4.77], [3.33, 3.19, 3.33], [10.79, 5.38, 0.46], [5.96, 7.96, 8.6], [0.73, 9.75, 7.32], [0.98, 1.23, 9.88], [3.29, 1.36, 6.95], [1.82, 8.43, 1.55], [1.32, 0.03, 4.29], [10.42, 7.79, 4.12], [4.58, 2.25, 0.02]], "Zr": [[8.43, 2.41, 0.18], [9.98, 10.53, 1.51]]}}, "density": {"method": "The volume that VASP's r²SCAN+rVV10 gave after the learned potential's quench.", "known_error": "It was 4% from the measured density (root mean square) in 45 oxide glasses and dense films.", "g_per_cm3": 4.12}, "thermal_conductivity": {"method": "Calculated by the harmonic theory of Allen and Feldman, in r²SCAN+rVV10 without spin, by our plane-wave PAW DFT code. That relaxed the cell's atoms again at its volume, to 0.003 eV/Å, and found its force constants by perturbation theory, at 500 eV and Γ. They were interpolated to 4×4×4 wavevectors, with the long-ranged forces of the Born charges. A mode's diffusivity sums its couplings to the others by the heat flux, and we gave that sum's delta function a Gaussian's standard deviation of 1.3 meV, which is four spacings of the lower half of the modes. The modes have Bose–Einstein statistics, and the structure is frozen at every temperature. Anharmonicity, the long free paths of sound waves, any electrons' heat and a film's interfaces are left out.", "known_error": "It usually reads low, and it failed its check on films. For about 55 bulk oxide glasses at room temperature, it gave a median 0.8 of the measured value, and 0.65 to 1.1 for eight in ten. About a quarter of those were measured as diffusivities, which we multiplied by our own heat capacities. For 19 oxide and nitride films the median was 0.8 too, but that range was 0.5 to 1.6, and it predicted the changes between one laboratory's films no better than assuming none. In–Zn and In–Ga–Zn oxides read 0.45 to 0.75, and no oxide of Hf or Zr could be checked. Other temperatures are nearly unchecked, and the cold values can be much lower still, as Si₃N₄'s was at 100 K.", "at_300_k_w_per_m_k": 0.958, "along_x_y_and_z_at_300_k_w_per_m_k": [0.989, 0.933, 0.952], "by_temperature_w_per_m_k": {"100 K": 0.444, "150 K": 0.64, "200 K": 0.783, "250 K": 0.885, "300 K": 0.958, "400 K": 1.05, "500 K": 1.1, "600 K": 1.13}}, "dielectric_response": {"method": "Perturbation theory in r²SCAN+rVV10 by our DFT code, on a shifted 2×2×2 mesh, with the ions' part from the harmonic modes at Γ. One soft mode can dominate that part in a cell.", "known_error": "These weren't themselves checked against measurements. In 356 oxide cells both constants were a median 2% above those of a method in VASP, whose static constant erred by about 25% against measured oxides. That one was 1.6 to 1.8 times too high for five of nine films with much La or Zr, and only 0.4 to 0.6 of the four highest measured constants, those of Nb₂O₅, SrTa₂O₆, LaLuO₃ and a bismuth borate.", "electronic_dielectric_constant": 3.32, "static_dielectric_constant": 12.8, "mean_born_charges_e": {"Al": 2.73, "O": -2.09, "Y": 3.64, "Zr": 4.57}}, "run_times": ["r²SCAN+rVV10 relaxation, perturbation theory with a field and Allen–Feldman sums in our DFT code (101 atoms): 382 s on 16 vCPUs (AMD EPYC)."]}